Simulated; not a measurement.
{"series": "ring-C5* → CCCCC* (ring-C5 is a ring of bare carbon atoms, C5), on the clean faces of conductors", "what_changes": "the face", "about": "These values are gathered from the members' own records, and the series may have further members that aren't given here. A pair of members is compared in the methods that have both. The methods disagree on it if two put it in opposite orders, each by more than any stated margin, and it's otherwise too close to tell if one is within that margin. Signs are counted likewise. A percentage is null where the mean size is within the margin. Agreement between methods doesn't show that they're right.", "quantities": [{"quantity": "the reaction's energy, in eV", "methods_and_checks": ["Plane-wave PAW DFT. rev-vdW-DF2 made the structures and vibrations, from starts that learned potentials proposed, and r²SCAN+rVV10, optB88-vdW and RPBE are single points on those structures. optB88-vdW is close kin to rev-vdW-DF2, so their agreement shows little, and RPBE has no dispersion, so it binds large fragments too weakly. A star marks what is adsorbed. Each fragment is alone in its cell on a clean face, where a film that grows is crowded and rough. Energies are electronic, with no zero-point energy unless they say so. Against 9 binding energies of H, O and small molecules on Ru, Rh and Ir, derived from measurements, the mean absolute error was 0.33 eV (29% of the mean size) in rev-vdW-DF2, 0.49 (43%) in r²SCAN+rVV10, 0.33 (29%) in optB88-vdW and 0.29 (25%) in RPBE. In rev-vdW-DF2, all of them were too strong. RPBE's error is mostly that of NH₃ and two alkanes, which it binds too weakly or not at all. In rev-vdW-DF2, 7 differences between them of over 0.2 eV (0.61 on average) were 25% off, and 100% had the right sign. So rev-vdW-DF2 missed our pass mark (0.2 eV and 25%, with differences under 50% off and 85% right in sign). Trends between faces are barely tested. No measured case had a halogen, a precursor or a large ligand, or was on Mo or a compound. No measured case had B, Si, P, a bare cluster or a C–C scission, and the error in an energy of formation grows with each atom."], "members": [{"member": "Ir(111)", "rev-vdW-DF2": -1.34, "r²SCAN+rVV10": -1.33, "optB88-vdW": -1.55, "RPBE": -1.44}, {"member": "Ir(211)", "rev-vdW-DF2": -1.39, "r²SCAN+rVV10": -1.46, "optB88-vdW": -1.62, "RPBE": -1.65}, {"member": "Mo(110)", "rev-vdW-DF2": -1.26, "r²SCAN+rVV10": -1.44, "optB88-vdW": -1.29, "RPBE": -1.28}, {"member": "Mo(321)", "rev-vdW-DF2": -1.94, "r²SCAN+rVV10": -2.02, "optB88-vdW": -1.9, "RPBE": -1.82}, {"member": "Rh(111)", "rev-vdW-DF2": -1.61, "r²SCAN+rVV10": -1.76, "optB88-vdW": -1.7, "RPBE": -1.62}, {"member": "Rh(211)", "note": "ring-C5* moves an atom of the slab by 1.55 Å, so it doesn't simply lie on the face as that was cut.", "rev-vdW-DF2": -1.49, "r²SCAN+rVV10": -1.69, "optB88-vdW": -1.33, "RPBE": -1.2}, {"member": "Ru(0001)", "rev-vdW-DF2": -1.5, "r²SCAN+rVV10": -1.63, "optB88-vdW": -1.6, "RPBE": -1.51}, {"member": "Ru(10-15)", "rev-vdW-DF2": -1.91, "r²SCAN+rVV10": -2.08, "optB88-vdW": -1.8, "RPBE": -1.76}], "agreement": {"margin": 0.05, "all methods but RPBE": {"on_each_member's_sign": {"agree": 8, "disagree": 0}, "on_each_pair's_order": {"agree": 18, "disagree": 5, "too_close_to_tell": 5}}, "all methods": {"on_each_member's_sign": {"agree": 8, "disagree": 0}, "on_each_pair's_order": {"agree": 17, "disagree": 7, "too_close_to_tell": 4}}, "r²SCAN+rVV10 against rev-vdW-DF2": {"on_each_member's_sign": {"agree": 8, "disagree": 0}, "on_each_pair's_order": {"agree": 23, "disagree": 1, "too_close_to_tell": 4}, "mean_difference": -0.121, "mean_absolute_difference_as_percent_of_the_mean_size": 8.0, "mean_absolute_difference_in_changes_between_members_as_percent_of_their_mean_size": 27.9}, "optB88-vdW against rev-vdW-DF2": {"on_each_member's_sign": {"agree": 8, "disagree": 0}, "on_each_pair's_order": {"agree": 20, "disagree": 2, "too_close_to_tell": 6}, "mean_difference": -0.0438, "mean_absolute_difference_as_percent_of_the_mean_size": 7.8, "mean_absolute_difference_in_changes_between_members_as_percent_of_their_mean_size": 58.1}, "RPBE against rev-vdW-DF2": {"on_each_member's_sign": {"agree": 8, "disagree": 0}, "on_each_pair's_order": {"agree": 20, "disagree": 4, "too_close_to_tell": 4}, "mean_difference": 0.02, "mean_absolute_difference_as_percent_of_the_mean_size": 7.7, "mean_absolute_difference_in_changes_between_members_as_percent_of_their_mean_size": 66.7}}}, {"quantity": "the barrier, as the rise from the reactants to the highest of them, the top and the products, in eV", "methods_and_checks": ["Plane-wave PAW DFT. rev-vdW-DF2 made the structures and vibrations, from starts that learned potentials proposed, and r²SCAN+rVV10, optB88-vdW and RPBE are single points on those structures. optB88-vdW is close kin to rev-vdW-DF2, so their agreement shows little, and RPBE has no dispersion, so it binds large fragments too weakly. A star marks what is adsorbed. Each fragment is alone in its cell on a clean face, where a film that grows is crowded and rough. Energies are electronic, with no zero-point energy unless they say so. Against 15 barriers of small molecules on Ru, Rh, Ir and NiAl, derived from measurements (three are those of functionals that match molecular beams, one of them RPBE), the mean absolute error was 0.41 eV (46% of the mean size) in rev-vdW-DF2, 0.50 (55%) in r²SCAN+rVV10, 0.35 (39%) in optB88-vdW and 0.16 (18%) in RPBE. On average rev-vdW-DF2 put the 7 from the gas 0.56 eV (77%) too low, the 5 splittings on the surface 0.29 eV (31%) too low and the 3 recombinations 0.28 eV (22%) too high. In rev-vdW-DF2, 29 differences between them of over 0.2 eV (0.87 on average) were 58% off, and 86% had the right sign. So rev-vdW-DF2 missed our pass mark (0.2 eV and 25%, with differences under 50% off and 85% right in sign). RPBE met it. Trends between faces are barely tested. No measured case had a halogen, a precursor or a large ligand, or was on Mo or a silicide. No measured case had B, Si, P, a bare cluster or a C–C scission, and the error in an energy of formation grows with each atom."], "members": [{"member": "Ir(111)", "rev-vdW-DF2": 0.2, "r²SCAN+rVV10": 0.19, "optB88-vdW": 0.18, "RPBE": 0.2}, {"member": "Ir(211)", "rev-vdW-DF2": 0.64, "r²SCAN+rVV10": 0.65, "optB88-vdW": 0.68, "RPBE": 0.67}, {"member": "Mo(110)", "rev-vdW-DF2": 0.36, "r²SCAN+rVV10": 0.36, "optB88-vdW": 0.36, "RPBE": 0.37}, {"member": "Mo(321)", "rev-vdW-DF2": 0.36, "r²SCAN+rVV10": 0.36, "optB88-vdW": 0.36, "RPBE": 0.36}, {"member": "Rh(111)", "rev-vdW-DF2": 0.28, "r²SCAN+rVV10": 0.28, "optB88-vdW": 0.25, "RPBE": 0.29}, {"member": "Rh(211)", "note": "ring-C5* moves an atom of the slab by 1.55 Å, so it doesn't simply lie on the face as that was cut.", "rev-vdW-DF2": 0.51, "r²SCAN+rVV10": 0.51, "optB88-vdW": 0.6, "RPBE": 0.63}, {"member": "Ru(0001)", "rev-vdW-DF2": 0.35, "r²SCAN+rVV10": 0.35, "optB88-vdW": 0.32, "RPBE": 0.36}, {"member": "Ru(10-15)", "rev-vdW-DF2": 0.17, "r²SCAN+rVV10": 0.16, "optB88-vdW": 0.19, "RPBE": 0.19}], "agreement": {"margin": 0.05, "all methods but RPBE": {"on_each_member's_sign": {"agree": 8, "disagree": 0}, "on_each_pair's_order": {"agree": 24, "disagree": 0, "too_close_to_tell": 4}}, "all methods": {"on_each_member's_sign": {"agree": 8, "disagree": 0}, "on_each_pair's_order": {"agree": 23, "disagree": 0, "too_close_to_tell": 5}}, "r²SCAN+rVV10 against rev-vdW-DF2": {"on_each_member's_sign": {"agree": 8, "disagree": 0}, "on_each_pair's_order": {"agree": 24, "disagree": 0, "too_close_to_tell": 4}, "mean_difference": -0.00125, "mean_absolute_difference_as_percent_of_the_mean_size": 1.0, "mean_absolute_difference_in_changes_between_members_as_percent_of_their_mean_size": 3.7}, "optB88-vdW against rev-vdW-DF2": {"on_each_member's_sign": {"agree": 8, "disagree": 0}, "on_each_pair's_order": {"agree": 24, "disagree": 0, "too_close_to_tell": 4}, "mean_difference": 0.00875, "mean_absolute_difference_as_percent_of_the_mean_size": 8.0, "mean_absolute_difference_in_changes_between_members_as_percent_of_their_mean_size": 25.7}, "RPBE against rev-vdW-DF2": {"on_each_member's_sign": {"agree": 8, "disagree": 0}, "on_each_pair's_order": {"agree": 23, "disagree": 0, "too_close_to_tell": 5}, "mean_difference": 0.025, "mean_absolute_difference_as_percent_of_the_mean_size": 7.0, "mean_absolute_difference_in_changes_between_members_as_percent_of_their_mean_size": 20.0}}}]}